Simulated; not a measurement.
{"material": "P3₁21 GeO₂(10-11) on Fm-3m Ni(110)", "what": "A dielectric film's permittivity, and the inverse capacitance of its ideal interface, calculated in r²SCAN+rVV10", "check_against_measurements": "The interface capacitance from this method failed its check against measurements, so it is only an ideal, abrupt interface's and shouldn't be taken for a real device's. On six measured capacitors it did worse than guessing, being about 60 m²/F too low for two of amorphous Al₂O₃, for which sapphire stood in, and from 7 too low to 9 too high for the others. The permittivities were far better than guessing, but also missed the bars that were set beforehand: the static one through a few crystals with soft modes, and the electronic one narrowly.", "cell": {"method": "Both lattices are from r²SCAN+rVV10 in VASP, and the electrode is strained to fit the film. This is the pair's smallest fit, whose faces needn't be those that would grow. The learned potential PET-MAD, with D3's dispersion, relaxed 32 placings and chose the endings and how the two lie. The potential has no spin, so it held the electrode rigid, with stand-ins for any Fe or Co. r²SCAN+rVV10 in our DFT code then relaxed the stack to 0.01 eV/Å, within any symmetry that it nearly had, and with the electrode's last 3 Å held where that potential left it. In DFT the electrode started as a ferromagnet. It wasn't searched for unstable modes, and nothing tests whether the two would react.", "film": {"bulk_lattice_lengths_A": [4.927, 4.927, 5.651], "atoms": 63, "thickness_between_outer_atoms_A": 22.9, "plane_at_the_interface_before_relaxing": "1 O"}, "electrode": {"bulk_lattice_lengths_A": [3.469, 3.469, 3.469], "atoms": 32, "thickness_between_outer_atoms_A": 8.5, "plane_at_the_interface_before_relaxing": "4 Ni", "strain_in_the_plane": "+2.1% and +0.4%"}, "shortest_distance_across": "1.93 Å, from the electrode's Ni to the film's O"}, "with_frozen_ions": {"method": "r²SCAN+rVV10, with electrons and then holes drawn in by a charged sheet over the film. The ions are frozen.", "program": "our DFT code", "no_value": "The gate changed the filling of the film's own levels by more than our limit, which is 2% of the added carriers, with both electrons and holes. That says nothing of a real stack's leakage, since this functional's gaps are too narrow and the levels may belong to the film's cut faces."}, "bulk_crystal": {"method": "The dielectric response of the film's bulk crystal in r²SCAN+rVV10, along the film's normal, at 0 K and in a fixed cell", "program": "our DFT code", "known_error": "Against measurements, the electronic value was 5% too high on average (41 crystals). The static one was a median of 5% off (43), but up to 60% too high where a mode is soft, and over three times too high in rutile.", "pressure_at_this_lattice_GPa": -0.1, "static_permittivity": 6.07, "electronic_permittivity": 3.02}, "structure": {"about": "As relaxed above. The first 63 atoms are the film's.", "cell_in_the_plane_A": [[4.927, 0.0], [-2.464, 7.081]], "symbols": "O O Ge O Ge O Ge O O O O Ge O Ge O Ge O O O O Ge O Ge O Ge O O O O Ge O Ge O Ge O O O O Ge O Ge O Ge O O O O Ge O Ge O Ge O O O O Ge O Ge O Ge O O Ni Ni Ni Ni Ni Ni Ni Ni Ni Ni Ni Ni Ni Ni Ni Ni Ni Ni Ni Ni Ni Ni Ni Ni Ni Ni Ni Ni Ni Ni Ni Ni", "positions_A": "1.77 6.47 38.34; 2.16 1.51 37.78; -0.85 4.57 36.45; -0.01 3.27 37.21; 3.24 0.16 37.31; 2.41 4.27 36.60; 1.58 2.72 36.74; -0.40 6.20 36.29; 3.92 0.92 35.78; 1.51 2.26 35.02; -0.56 4.20 34.47; 3.70 0.26 34.22; 2.10 5.81 33.99; 0.42 2.78 33.81; -0.32 7.02 33.48; -1.22 5.55 33.42; 4.29 1.56 33.17; 1.34 3.35 32.45; -1.11 4.87 31.82; 1.88 6.70 31.02; 1.22 2.75 30.80; 2.05 1.22 30.59; 2.85 5.36 30.44; -0.42 2.47 30.28; 3.70 0.94 30.08; 1.85 4.05 29.84; -1.02 5.76 29.12; 3.87 0.42 28.42; 1.87 2.17 27.61; -1.21 5.27 27.45; -0.40 3.75 27.16; 2.87 0.84 27.06; 2.07 5.02 26.96; 1.26 3.50 26.67; -0.59 6.60 26.50; 3.91 1.25 25.73; 1.45 3.02 25.00; -0.59 4.74 24.22; 3.72 0.76 24.06; 2.06 6.32 23.78; 0.41 3.41 23.66; 2.06 0.51 23.58; -1.21 6.07 23.29; 4.34 2.08 23.11; 1.42 3.82 22.30; -1.05 5.60 21.61; 4.26 0.22 20.87; 1.21 3.32 20.63; 2.02 1.79 20.36; 2.80 5.99 20.31; -0.45 3.06 20.18; 3.68 1.54 19.89; 1.84 4.66 19.71; -1.18 6.46 18.92; 3.88 1.00 18.22; 1.80 2.74 17.51; -1.25 5.75 17.33; -0.29 4.31 17.30; 2.80 1.45 16.92; 2.14 5.53 16.49; 1.14 3.92 16.28; 1.96 -0.03 16.35; 3.56 1.88 15.39; -1.45 4.70 6.00; -0.21 2.93 7.21; -1.45 4.70 8.42; -0.21 6.47 9.64; -1.44 4.71 10.83; -0.21 6.48 12.07; -1.45 4.72 13.23; -0.26 6.43 14.44; 3.48 1.16 6.00; 2.25 6.47 7.21; 3.48 1.16 8.42; -0.21 2.93 9.65; 3.49 1.16 10.89; -0.22 2.92 12.07; 3.50 1.11 13.38; -0.12 3.04 14.50; 1.02 4.70 6.00; 2.25 2.93 7.21; 1.02 4.70 8.42; 2.25 6.47 9.65; 1.02 4.70 10.84; 2.26 6.47 12.10; 1.02 4.69 13.26; 2.23 6.32 14.55; 1.02 1.16 6.00; -0.21 6.47 7.21; 1.02 1.16 8.42; 2.25 2.92 9.63; 1.02 1.16 10.85; 2.25 2.92 12.03; 1.02 1.13 13.29; 2.26 3.00 14.42"}, "run_times": ["structure search with the learned potential PET-MAD and D3 (95 atoms): 234 s on 16 vCPUs (AMD EPYC).", "r²SCAN+rVV10 relaxation of the stack in our DFT code, with no result: 1,908 s on 16 vCPUs (AMD EPYC).", "r²SCAN+rVV10 relaxation of the stack in our DFT code (95 atoms): 1,480 s on 32 vCPUs (AMD EPYC).", "r²SCAN+rVV10 gating of the stack with frozen ions in our DFT code, 2 runs (95 atoms): 1,918 to 1,992 s each on 32 vCPUs (AMD EPYC).", "r²SCAN+rVV10 dielectric response of the bulk crystal in our DFT code (9 atoms): 50 s on 16 vCPUs (AMD EPYC)."]}